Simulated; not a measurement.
{"formula": "CuAuSe4", "space_group": "P2_1/m", "property": "point defect", "of": {"defect": "N on Se's site", "site": ["Se", "2e", 0.5676, 0.25, 0.632]}, "method": {"name": "r²SCAN supercell at one k-point, searched from several starting structures in PBEsol, corrected for its size, and set against HSE06's band edges", "program": "VASP 6.6.1, with our DFT code for the band edges and the permittivity, and pydefect 0.10.1 for the correction", "known_error": "Twenty-four acceptors' levels were 0.26 eV from measured ones on average, and mostly too deep; formation energies were 0.5 eV off for Schottky and Frenkel pairs, nearly all in halides, and a like calculation of neutral oxygen vacancies was 0.8 eV off."}, "notes": ["N₂ is taken as no richer than at 1000 K and 1 bar, and all else is at 0 K.", "The remaining notes are on the crystal's structure and ground state.", "r²SCAN puts Cu's and Ag's filled d levels too high, so such a compound's gap is typically 0.6 to 1.1 eV too narrow, and can close."], "caution": "Some of these results are doubtful; see the notes after them.", "structure": {"cell": {"a": 4.488, "b": 7.453, "c": 8.124, "beta": 93.62}, "sites": [["Cu", "2e", 0.4605, 0.25, 0.3385], ["Au", "2a", 0, 0, 0], ["Se", "2e", 0.5676, 0.25, 0.632], ["Se", "2e", 0.6541, 0.25, 0.0675], ["Se", "4f", 0.1038, 0.4995, 0.3054]], "relaxed_in": "r²SCAN", "starting_structure": "a measured one from the Crystallography Open Database"}, "values": {"host_band_gap_eV": 0.48, "stable_charges": [0, -1], "transition_levels": [{"charges": "0/-1", "above_valence_band_eV": 0.11, "below_conduction_band_eV": 0.37, "kind": "probably a shallow acceptor"}], "formation_energy_with_fermi_level_at_valence_band_top_eV": {"0": 3.83, "-1": 3.94}, "formation_energy_with_fermi_level_in_mid_gap_eV": 3.7, "growth_for_these_energies": {"favours_the_defect": "most", "chemical_potentials_from_elements_at_0_K_eV": {"N": -1.03, "Se": -0.01}, "in_equilibrium_with": ["N₂ gas at 1000 K and 1 bar", "solid AuSe from the Materials Project", "solid CuSe from our own calculations"]}, "unpaired_electrons": {"0": 1, "-1": 0}}, "ground_state": {"method": "r²SCAN", "program": "our DFT code", "energy_above_hull_meV_per_atom": 0, "magnetic_order": "none"}, "notes_on_the_results": {"notes": ["Charges from +1 to −1 were calculated, in a supercell of 48 atoms whose images lie 11.0 Å apart. There, at one mean-value k-point, away from Γ, VASP relaxed eleven defect structures with PBEsol, and then, with r²SCAN, the best at each charge that the defect held. A relaxation stops, often at its first step in the second functional, once it is predicted to gain under 4 meV more in the first or 8 meV in the second, and that gain is counted. One that runs out of steps may have up to 50 meV left. The size correction (after Kumagai and Oba) uses a static permittivity of 12 to 22 by axis. Of three sites it is on the one that is lowest at a charge of −1, by 0.34 and 0.73 eV in PBEsol. Its other charges were started only there, and on another site its levels may differ.", "Aligned by the mean electrostatic potential, HSE06's valence-band top lies 0.36 eV below r²SCAN's, and its conduction-band bottom 0.02 eV above r²SCAN's, whose gap is 0.10 eV with the supercell's settings. These values leave out spin–orbit coupling, which widens the ground state's gap by 0.02 eV. Unless it is said below, a deep level stays put while those edges move, so its depth changes by that edge's shift.", "At a charge of 0 the hole has a wide orbital made of the band's own states, so that hole's energy is counted from the valence-band top, and moves with it from r²SCAN to HSE06.", "At a charge of −1, it has 2 Se at 1.88 Å and 1 Cu at 2.02 Å, where Se had 1 Cu at 2.40 Å and 2 Se at 2.41 Å, and lies 0.4 Å off the site. At a charge of 0, with one unpaired electron and 39% of the atoms' spin on one N, it has 2 Se at 1.87 Å and 1 Cu at 1.97 Å, where Se had 1 Cu at 2.40 Å and 2 Se at 2.41 Å, and lies 0.6 Å off the site.", "With the Fermi level at the valence-band top, the formation energy is 4.05 eV at a charge of +1. By these runs that charge is never stable, and in a larger cell the defect may not keep it.", "The level (0/−1) is probably shallow, since nearly all of its depth is the correction for the cell's size. Only the nearest neighbours are listed, so longer bonds may be left out."]}, "run_times": {"this_property": ["Our DFT code, r²SCAN single point (12 atoms, 45 k-points): 13 s on 4 vCPUs (Intel Xeon).", "Our DFT code, HSE06 single point with band energies (12 atoms, 54 k-points, bands at 8 k-points): 5.4 min on 16 vCPUs (Intel Xeon).", "Our DFT code, HSE06 single point (12 atoms, 54 k-points): 2.1 min on 16 vCPUs (Intel Xeon).", "Our DFT code, r²SCAN single point with band energies (12 atoms, 72 k-points, bands at 4 k-points): 19 s on 4 vCPUs (Intel Xeon).", "Our DFT code, r²SCAN DFPT Γ-point phonons, permittivity and Born charges with their ground state (12 atoms, 160 k-points, further k-points of its own for the field's response): 6.1 min on 16 vCPUs (AMD EPYC).", "pydefect, finite-size charge corrections, 10 runs: 2 to 4 s each on 4 vCPUs, summing to 30 s.", "Its runs, timed or not, include those on the perfect crystal, and any on an element, but not those behind its hull of competing phases."]}}